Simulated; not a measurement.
{"formula": "Ca2NbN3", "space_group": "C2/c", "property": "point defect", "of": {"defect": "N vacancy", "site": ["N", "8f", 0.1416, 0.4385, 0.0617]}, "method": {"name": "DD-RSH-CAM supercell at one k-point, with the atoms held where r²SCAN left them after a search in PBEsol, and corrected for its size", "program": "VASP 6.6.1, with our DFT code for the band gap and the permittivities, and pydefect 0.10.1 for the correction", "known_error": "Seven anion vacancies' levels were 0.2 eV from measured ones on average."}, "notes": ["VASP then ran DD-RSH-CAM on three of the defect's structures and on the perfect cell, with the atoms held. Those are the states that were stable in r²SCAN or might become so, and the hybrid hasn't tested any other charge. The valence-band top is the perfect cell's highest level, moved by r²SCAN's step from its k-point to the true top, and the gap of 2.5 eV is DD-RSH-CAM's by our DFT code. DD-RSH-CAM's share of exact exchange falls from 100% at short range to 16% at long range, which is the inverse of the crystal's electronic permittivity, and is half way between at 0.4 Å. Where a band edge is made of d levels whose shell isn't full, DD-RSH-CAM's gap can be far too wide: by 1 to 3 eV in the monoxides from MnO to NiO (Liu et al., 2020, J. Phys.: Condens. Matter 32, 015502). In our tests it is 0.7 eV too wide in TiO₂, whose shell is empty, and in LiCoO₂, whose cobalt has no moment, it is 6.5 eV where HSE06 gives 4.2.", "The remaining notes are on the crystal's structure and ground state.", "The gap in r²SCAN is typically 20 to 30% too narrow, by our tests."], "caution": "Some of these results are doubtful; see the notes after them.", "values": {"host_band_gap_eV": 2.5, "stable_charges": [3, 2, 1, 0], "further_charges_may_be_stable": true, "transition_levels": [{"charges": "+3/+2", "above_valence_band_eV": 0.77, "below_conduction_band_eV": 1.73}, {"charges": "+2/+1", "above_valence_band_eV": 1.46, "below_conduction_band_eV": 1.04}, {"charges": "+1/0", "above_valence_band_eV": null, "below_conduction_band_eV": null}]}, "structure": {"cell": {"a": 10.343, "b": 6.724, "c": 5.949, "beta": 116.94}, "sites": [["Ca", "8f", 0.1672, 0.0837, 0.0798], ["Nb", "4e", 0, 0.4195, 0.25], ["N", "4e", 0, 0.1332, 0.25], ["N", "8f", 0.1416, 0.4385, 0.0617]], "relaxed_in": "r²SCAN", "starting_structure": "a guess, made by putting other elements into another crystal's structure, and relaxing or resizing it with learned potentials"}, "ground_state": {"method": "r²SCAN", "program": "our DFT code", "energy_above_hull_meV_per_atom": 17, "magnetic_order": "none"}, "notes_on_the_results": {"notes": ["Charges from +3 to +1 were calculated, in a supercell of 72 atoms whose images lie 10.3 Å apart. There, at one mean-value k-point, away from Γ, VASP relaxed seven defect structures with PBEsol, and then, with r²SCAN, the best at each charge that the defect held. A relaxation stops, often at its first step in the second functional, once it is predicted to gain under 4 meV more in the first or 8 meV in the second, and that gain is counted. One that runs out of steps may have up to 50 meV left. The size correction (after Kumagai and Oba) uses a static permittivity taken as 12 to over 200 by axis. In our DFT code's perturbation theory with r²SCAN a polar vibration is too near zero in frequency to fix the permittivity, and that vibration is taken as real and very soft. Of two sites it is on the one that is lowest at a charge of +3, by 0.72 eV in PBEsol. Its other charges were started only there, and on another site its levels may differ.", "As the Fermi level rises through the gap, the defect's charge goes from +3 to +2, then +1, then 0. (+3/+2) lies 0.77 eV above the valence-band top and 1.73 eV below the conduction-band bottom. (+2/+1) lies 1.46 eV above the valence-band top and 1.04 eV below the conduction-band bottom. (+1/0) isn't settled: at a charge of 0, its electron might trap itself in so polar a crystal, and no distortion that would trap it was calculated. It isn't known whether the defect can turn negative.", "Counting from the valence-band top, the study from r²SCAN's energies, in HSE06's gap of 2.0 eV, has (+3/+2) at 0.39 eV; (+2/+1) at 1.12 eV; (+1/0) not settled. That puts (+3/+2) 1.66 eV and (+2/+1) 0.93 eV below HSE06's conduction-band bottom.", "At a charge of +3, its 2 nearest Nb (at first 2.01 to 2.21 Å away) move about 0.25 Å outwards, and its 2 nearest Ca (at first 2.36 to 2.40 Å away) move about 0.15 Å outwards. At a charge of +2, with one unpaired electron and 49% of the atoms' spin on one Nb, its 2 nearest Nb (at first 2.01 to 2.21 Å away) move about 0.2 Å outwards, and its 2 nearest Ca (at first 2.36 to 2.40 Å away) move about 0.05 Å outwards. At a charge of +1, its 2 nearest Nb (at first 2.01 to 2.21 Å away) move about 0.1 Å outwards, and its 2 nearest Ca (at first 2.36 to 2.40 Å away) move by under 0.05 Å on average.", "At a charge of +2, DD-RSH-CAM leaves a force of 0.9 eV/Å, net of any in the perfect cell, on an atom, so that state might gain up to some tenths of an eV by relaxing.", "The remaining notes are on the crystal's structure and ground state.", "The crystal lies 17 meV per atom above another structure of this formula, one from our own calculations in space group Cc."]}, "run_times": {"this_property": ["Our DFT code, r²SCAN DFPT permittivity and Born charges with their ground state (12 atoms, 80 k-points, further k-points of its own for the field's response): 13 s on 16 vCPUs (AMD EPYC).", "Our DFT code, RPA@r²SCAN dielectric matrix at one q-point with its ground state (12 atoms, 4 k-points, 769 empty bands, 150 eV screening cutoff): 28 s on 16 vCPUs (Intel Xeon).", "Our DFT code, DD-RSH-CAM single point (12 atoms, 80 k-points): 99 s on 16 vCPUs (Intel Xeon).", "Our DFT code, DD-RSH-CAM's screened stand-in single point with band energies (12 atoms, 80 k-points, bands at 1 k-point): 1.7 min on 16 vCPUs (Intel Xeon).", "Our DFT code, r²SCAN single point (12 atoms, 48 k-points): 7 s on 4 vCPUs (Intel Xeon).", "Our DFT code, HSE06 single point with band energies (12 atoms, 80 k-points, bands at 1 k-point): 48 s on 16 vCPUs (Intel Xeon).", "Our DFT code, r²SCAN single point with band energies (12 atoms, 105 k-points, bands at 4 k-points): 13 s on 4 vCPUs (Intel Xeon).", "Our DFT code, r²SCAN DFPT Γ-point phonons, permittivity and Born charges with their ground state (12 atoms, 80 k-points, further k-points of its own for the field's response): 27 s on 16 vCPUs (AMD EPYC).", "Our DFT code, r²SCAN DFPT Γ-point phonons with their ground state (12 atoms, 7×7×7 k-mesh): 53 s on 16 vCPUs (AMD EPYC).", "pydefect, finite-size charge corrections, 13 runs: 2 to 4 s each on 4 vCPUs (AMD EPYC), summing to 42 s.", "Its runs, timed or not, include those on the perfect crystal, and the semilocal search for the defect's structures."]}}